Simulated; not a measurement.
{"formula": "Rb2PuO2Cl4", "space_group": "C2/m", "property": "magnetic ground state among collinear orders", "method": {"name": "r²SCAN+rVV10", "program": "dft", "known_error": "On compounds of Ce, Yb and the actinides in our tests, it told rightly whether a magnet has a net moment or is an antiferromagnet in 29 of 41, and gave moments to 30 of 43 that have no magnetic order."}, "notes": ["The moments are spins alone, and a site's is that within a sphere whose radius is about 0.4 of its atom's shortest bond.", "A partly filled 5f shell has several states in r²SCAN, and a calculation can end in one that is up to 0.1 eV per atom above the lowest, with another gap and another ranking of the magnetic orders.", "The moments on plutonium are the spins alone, without the orbital moment, which opposes the spin and is usually as large or larger. The real moments on plutonium, and their order, may be quite different, or they may vanish.", "r²SCAN puts the filled 5f levels of plutonium too high and the empty ones too low, so the real gap may be much wider than r²SCAN's, as it was by 1.5 to 2 eV in our tests of three dioxides."], "caution": "Some of these results are doubtful; see the notes after them.", "values": {"magnetic_order": "antiferromagnetic", "net_moment_μB_per_formula_unit": 0.0, "site_moments_μB": {"Pu": [1.63, -1.63], "O": [0.1, -0.1]}}, "structure": {"cell": {"a": 11.221, "b": 7.511, "c": 5.533, "beta": 98.17}, "sites": [["Rb", "4i", 0.3407, 0, 0.695], ["Pu", "2a", 0, 0, 0], ["O", "4i", 0.1174, 0, 0.2428], ["Cl", "8j", 0.1079, 0.2582, 0.7826]], "relaxed_in": "r²SCAN+rVV10", "starting_structure": "a measured one from the Crystallography Open Database"}, "ground_state": {"method": "r²SCAN+rVV10", "program": "dft", "energy_above_hull_meV_per_atom": 0}, "notes_on_the_results": {"notes": ["By their coarse meshes of k-points, the list's energies can be several meV off.", "Spins are opposed in all of the Pu–Pu pairs at 5.53 Å and in all at 6.75 Å.", "This is the lowest state found from nine collinear starts. The list's distances and energies, per Pu, are from rougher runs with fewer k-points, on the structure relaxed from parallel spins. With the two compared states relaxed and with the full k-points, this state lies 2.5 meV per Pu below parallel spins. The list leaves out further states, from −0.1 up.", "Its bands and formation energy have no values with spin–orbit coupling, since the further runs for that didn't find the crystal's gap again, even without the coupling.", "The sizes of their spin moments in μB with the coupling, and in brackets without it, are: Pu 1.49 (1.63)."]}}